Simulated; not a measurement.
{"formula": "ScRu2GaC", "space_group": "Cmcm", "property": "Mössbauer parameters", "of": {"nucleus": "99Ru"}, "method": {"name": "r²SCAN", "program": "dft", "known_error": "In our tests its isomer shifts missed 11 measured ones by 0.06 mm/s on average, of a range of 1.9."}, "notes": ["The parameters are for atoms at rest. Velocities are for the γ ray of 89.4 keV. The coupling is eQVzz, for the excited level's tabulated quadrupole moment Q of +231 mb (Stone, IAEA, INDC(NDS)-0833, 2021).", "The isomer shift is against Ru metal, from the density at the nucleus by a straight line that is fitted to the measured shifts of 11 sites. Four of those are complex ions, which we calculated in salts of our own choice. We haven't compared this nucleus's calculated couplings with measured ones."], "values": {"sites": {"Ru": {"isomer_shift_mm_per_s": -0.23, "quadrupole_coupling_mm_per_s": -0.48, "Vzz_1e21_V_per_m2": -6.22, "asymmetry": 0.53, "Vzz_axis": "at 83° to its shortest bond (to C)"}}}, "structure": {"cell": {"a": 3.096, "b": 12.164, "c": 7.496}, "sites": [["Sc", "4c", 0, 0.475, 0.25], ["Ru", "8f", 0, 0.1478, 0.0436], ["Ga", "4c", 0, 0.757, 0.25], ["C", "4a", 0, 0, 0]], "relaxed_in": "r²SCAN", "starting_structure": "a calculated one from the Alexandria database"}, "ground_state": {"method": "r²SCAN", "program": "dft", "energy_above_hull_meV_per_atom": 42, "magnetic_order": "none"}, "notes_on_the_results": {"notes": ["By Löwdin's projections, Ru's d orbitals hold 7.29 electrons, and dxy + dx²−y² − (dxz + dyz)/2 − dz² is −0.28, with z along the axis of Vzz. These counts move charge from anions to cations, so they compare only between sites with like neighbours, and to about 0.03 electron. A positive imbalance makes Vzz more positive, but uneven p orbitals, which aren't counted, often outweigh it."]}, "run_times": {"this_property": ["r²SCAN single point with electric field gradients, 2 runs (10 atoms): 18 s (1,470 k-points) and 26 s (2,916 k-points) on 16 vCPUs (AMD EPYC).", "r²SCAN single point (10 atoms, 640 k-points): 41 s on 4 vCPUs (AMD EPYC).", "Together these used 14 vCPU-minutes."]}}